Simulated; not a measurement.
{"formula": "CaMg(AsO4)F", "space_group": "C2/c", "property": "orbital make-up of the electronic states", "method": {"name": "r²SCAN, with Löwdin's projections of the states", "program": "our DFT code", "known_error": "In our tests on 61 crystals, our DFT code and VASP agreed within 0.05 eV on a centre and 1 point on a share nine times in ten, but another choice of orbitals often changes a share by 10 to 60% of itself, and typically moves a centre by 0.1 eV, or by 0.3 for an early metal's d and 0.7 for a metal's p."}, "notes": ["Our DFT code projects the states on free atoms' orbitals, made orthogonal by Löwdin's method, and our own script averages over energy, so counts and shares are approximate.", "A shell's centre is the mean energy of the middle 80% of its filled states, over all its element's atoms, and its marks are the means around their 10% and 90% points. Its count includes its share of the bonds, so a formally empty shell has one too.", "What a shell has below the lowest energy that is counted, as in the 2s bands of N, O and F, is left out, so its count can be short.", "Energies are from the valence-band top, and states are counted down to −12 eV, or −17 for As 4s. A shell may have gaps between its marks, so its centre is a mean and needn't be a level. Weight in a distant band can pull a mark far out, and the centre too.", "The shares of the highest filled and the lowest empty state are means over any states that are degenerate with them. Those within 0.3 eV can differ, since a flatter band nearby can outweigh that state.", "The empty d shell of Ca is projected on for the shares, and not for the counts.", "The d shell of Ca is wide enough to take in part of the neighbours' states, so its weight in the filled states can be too high.", "The remaining notes are on the crystal's structure and ground state.", "The gap in r²SCAN is typically 20 to 30% too narrow, by our tests."], "caution": "Some of these results are doubtful; see the notes after them.", "values": {"filled_shells": {"As 4s": {"electrons_per_atom": 0.5, "centre_eV": -7.63, "lower_mark_eV": -7.8, "upper_mark_eV": -7.3}, "As 4p": {"electrons_per_atom": 1.2, "centre_eV": -4.06, "lower_mark_eV": -4.7, "upper_mark_eV": -2.7}, "O 2p": {"electrons_per_atom": 5.1, "centre_eV": -1.76, "lower_mark_eV": -4.9, "upper_mark_eV": -0.3}, "F 2p": {"electrons_per_atom": 5.8, "centre_eV": -3.1, "lower_mark_eV": -4.2, "upper_mark_eV": -1.7}}, "shares_within_0.3_eV_of_the_valence_band_top_percent": {"O 2p": 96, "Ca 3d": 2, "F 2p": 1, "the rest": 1}, "shares_within_0.3_eV_of_the_conduction_band_bottom_percent": {"As 4s": 19, "O 2p": 18, "Ca 3d": 1, "the rest": 61}, "shares_of_the_highest_filled_state_percent": {"O 2p": 96, "Ca 3d": 2, "F 2p": 1, "the rest": 1}, "shares_of_the_lowest_empty_state_percent": {"As 4s": 18, "O 2p": 16, "Ca 3d": 1, "the rest": 65}}, "structure": {"cell": {"a": 6.698, "b": 8.944, "c": 7.066, "beta": 113.42}, "sites": [["Ca", "4e", 0, 0.3322, 0.25], ["Mg", "4a", 0, 0, 0], ["As", "4e", 0, 0.6787, 0.25], ["O", "8f", 0.1133, 0.2152, 0.6203], ["O", "8f", 0.179, 0.438, 0.9231], ["F", "4e", 0, 0.0818, 0.25]], "relaxed_in": "r²SCAN", "starting_structure": "a calculated one from the Materials Project"}, "ground_state": {"method": "r²SCAN", "program": "our DFT code", "energy_above_hull_meV_per_atom": 0, "magnetic_order": "none"}, "notes_on_the_results": {"notes": ["The rest of the states lies in shells that aren't named, such as most elements' outer s, or in no orbital, as between the atoms. At the conduction-band bottom it is so large that the named shells are a poor description. Most metals' empty p shells aren't projected on, so their neighbours' counts and shares take in part of that weight.", "The remaining notes are on the crystal's structure and ground state.", "The crystal's relaxation began in space group Cc with 16 atoms in the primitive cell, and ended within 0.03 Å of the higher symmetry of space group C2/c."]}, "run_times": {"this_property": ["Our DFT code, r²SCAN single point with density of states, 2 runs (16 atoms, 100 k-points, 1,089-point k-mesh for the density of states): 23 to 26 s each on 16 vCPUs (AMD EPYC).", "Of these, the runs added for the analysis of the shells (methods run: r²SCAN) used 6.1 vCPU-minutes.", "Of these, the runs added for the analysis of the band edges (methods run: r²SCAN) used 6.9 vCPU-minutes.", "A calculation may also rest on runs that weren't added for it."]}}